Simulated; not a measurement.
{"formula": "LaAu9Bi2", "space_group": "R-3m", "property": "band gap", "method": {"name": "HSE06, without phonons or spin–orbit coupling, but for the values that name the coupling", "program": "dft", "known_error": "In our tests HSE06 closed several narrow gaps, of up to 0.3 eV, and an optical one of 0.75 eV. A zero can also be false where the real crystal has a lower symmetry."}, "structure": {"cell": {"a": 5.618, "c": 28.07}, "sites": [["La", "3a", 0, 0, 0], ["Au", "3b", 0, 0, 0.5], ["Au", "6c", 0, 0, 0.333], ["Au", "18h", 0.1657, 0.8343, 0.2505], ["Bi", "6c", 0, 0, 0.1449]], "relaxed_in": "r²SCAN", "starting_structure": "a calculated one from the Alexandria database"}, "values": {"band_gap_eV": 0.0, "band_gap_with_spin_orbit_eV": 0.0}, "ground_state": {"method": "r²SCAN", "program": "dft", "energy_above_hull_meV_per_atom": 36, "band_gap_eV": 0.0, "band_gap_with_spin_orbit_eV": 0.0, "magnetic_order": "none"}, "notes_on_the_results": {"notes": ["When HSE06 is made self-consistent with spin–orbit coupling, there is still no gap."]}, "run_times": {"this_property": ["HSE06 single point with band energies (12 atoms, 64 k-points, bands at 13 k-points): 48 s on 16 vCPUs (AMD EPYC).", "r²SCAN+SOC single point with band energies (12 atoms, 108 k-points, with a search for the band edges over many further k-points): 16 s on 16 vCPUs (AMD EPYC).", "HSE06+SOC single point with band energies (12 atoms, 64 k-points, bands at 4 k-points): 8.0 min on 32 vCPUs (Intel Xeon).", "Together these used 4.5 vCPU-hours."]}}